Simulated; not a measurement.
{"formula": "RbHS2O7", "space_group": "P2_1/c", "property": "refractive index and optical absorption", "method": {"name": "r²SCAN by independent particles, moved to HSE06's gap, without excitons, local fields, phonons or spin–orbit coupling", "program": "dft", "known_error": "In our tests on 54 crystals with direct gaps over 1.2 eV, it missed the refractive index measured below the gap by 3% on average, while Abbe numbers were about a quarter too high, and absorption near the edge was often only half the measured."}, "notes": ["The onsets share the error of HSE06's gap. In our tests on 19 crystals other than halides to which it gave over 6 eV, HSE06 missed the measured gap, mostly an edge of absorption, by 0.65 eV on average, and was usually too narrow.", "The remaining notes are on the crystal's structure and ground state.", "The gap in r²SCAN is typically 20 to 30% too narrow, by our tests."], "values": {"refractive_index_at_long_wavelengths": 1.53, "electronic_permittivity": 2.33, "refractive_index_at_589_nm": 1.54, "refractive_index_at_589_nm_by_polarisation": {"along b": 1.52, "at 34° from c": 1.53, "at 50° from a": 1.56}, "birefringence_at_long_wavelengths": 0.03, "birefringence_at_589_nm": 0.031, "abbe_number": 80, "onset_of_direct_absorption_at_1_per_μm_eV": 8.48, "onset_above_band_gap_eV": 1.01, "onset_of_direct_absorption_at_10_per_μm_eV": 9.09, "direct_absorption_at_589_nm_per_μm": 0, "efficiency_of_an_ideal_solar_cell_0.5_μm_thick_by_direct_absorption_percent": 0.0}, "structure": {"cell": {"a": 7.316, "b": 10.857, "c": 8.614, "beta": 106.52}, "sites": [["Rb", "4e", 0.1563, 0.1997, 0.0336], ["H", "4e", 0.393, 0.5522, 0.2067], ["S", "4e", 0.1795, 0.5568, 0.8912], ["S", "4e", 0.4163, 0.5947, 0.679], ["O", "4e", 0.0205, 0.6253, 0.7928], ["O", "4e", 0.1877, 0.0718, 0.3543], ["O", "4e", 0.2258, 0.5878, 0.0619], ["O", "4e", 0.2424, 0.5925, 0.5509], ["O", "4e", 0.3747, 0.6197, 0.8479], ["O", "4e", 0.4377, 0.1815, 0.823], ["O", "4e", 0.4935, 0.0383, 0.1941]], "relaxed_in": "r²SCAN", "starting_structure": "a calculated one from the Materials Project"}, "ground_state": {"method": "r²SCAN", "program": "dft", "energy_above_hull_meV_per_atom": 0, "magnetic_order": "none"}, "notes_on_the_results": {"notes": ["Every transition is moved up by 1.22 eV, which makes the least direct gap 7.48 eV, as in HSE06. That is also its band gap.", "The transition across r²SCAN's least direct gap, at Γ, is forbidden or nearly so: its Kane energy 2|p|²/m is under 0.01 eV. The first transition at that point whose mean Kane energy is 1 eV or more lies 1.71 eV higher.", "Direct absorption that is under 1 per μm, but can still matter in a thick piece, begins at the least direct gap of 7.48 eV.", "Some polarisation reaches 1 per μm at 8.45 eV, and at 8.54 eV all of them do, a spread of 0.09 eV. The first polarisation lies perpendicular to the bc plane and the last at 12° from c, 79° apart.", "Up to 14 eV, the mean ε₂, smoothed by 0.1 eV, has peaks of 3.1 at 10.9 eV, 2.6 at 11.7 eV and 2.0 at 13.5 eV."]}, "run_times": {"this_property": ["HSE06 single point with band energies (44 atoms, 8 k-points, bands at 5 k-points): 30 s on 32 vCPUs (AMD EPYC).", "r²SCAN single point with independent-particle optics (44 atoms, 36 k-points, 275 bands, k·p interpolation between the k-points): 44 s on 16 vCPUs (AMD EPYC).", "r²SCAN single point with independent-particle optics (44 atoms, 36 k-points, 1 k-point for the optics, 93 empty bands): 25 s on 16 vCPUs (AMD EPYC).", "Together these used 34 vCPU-minutes."]}}